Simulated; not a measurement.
{"title": "On fluorinated bixbyite In₂O₃(111), with 3.4 F per nm², one In atom takes 2 THF", "sort": "ligand addition", "process": "A model of a step in thermal atomic layer etching. Materials and reagents are varied systematically, so this pair needn't be a known or workable etch.", "surface": "fluorinated bixbyite In₂O₃(111), with 3.4 F per nm². The reacting atom is one of the top In atoms, chosen for its bonds to F. It starts with 3 O and 3 F as neighbours, of which no F is terminal.", "notation": "Each energy is that of its equation's right side less the left, so it's negative where energy is released. What isn't in square brackets is a gas. THF is tetrahydrofuran.", "series": [{"series": "On fluorides and fluorinated surfaces, a metal atom takes 2 THF", "what_changes": "the surface", "here": "fluorinated bixbyite In₂O₃(111), with 3.4 F per nm²"}, {"series": "On fluorinated bixbyite In₂O₃(111), with 3.4 F per nm², one In atom takes 2 of a neutral base", "what_changes": "the ligand", "here": "THF"}, {"series": "On fluorinated bixbyite In₂O₃(111), with 3.4 F per nm², one In atom takes one THF after another", "what_changes": "their number", "here": 2}], "method": {"slab": "The slab was cut from the bulk crystal, with 3 trilayers, of which the lowest is held. Some of the top layer's O were each exchanged for two F, at places that were sought with the learned potential PET-MAD and ranked in r²SCAN+rVV10. Its back has the same ending, which is held too. For this record DFT relaxed all but the 43 held atoms of the slab's 126 (In₄₈O₆₆F₁₂), in a periodic cell of 14.32 by 14.32 Å at 120° (1.78 nm²) that is 27.5 Å high.", "dft": "Plane-wave PAW DFT in our DFT code, with a cutoff of 570 eV (around which the plane waves fade out), a 2×2 mesh of k-points shifted from Γ by 0.5 and 0.5 of a step, Gaussian smearing of 0.02 eV and a dipole correction. Each gas is one molecule in a box, at the same cutoff. Structures were converged on r²SCAN+rVV10's own forces, to 0.03 eV/Å unless a doubt says otherwise, by our optimiser, in which a learned potential only chooses the next point. Each energy is then a single point with a search for lower electronic states, magnetic ones included. The values in HSE06-D3(BJ), rev-vdW-DF2, RPBE and ωB97M-V are such single points on r²SCAN+rVV10's structures, and not those methods' own minima or saddles. RPBE has no dispersion term, so can put a state that dispersion binds, as it does a large adsorbed molecule, far too high.", "search": "Each changed surface was searched with the potential PET-MAD-S 1.6, learned from r²SCAN without spin, with D3(BJ) added, in 144 to 576 relaxations from random starts, short hot dynamics, ligands placed anew and hops of anions. Only forms in which every ligand is whole and bonded to the reacting atom, and no other metal atom has moved by over 1.6 Å, were counted. Those counts include a deeper search, from new starts and with more moves of anions, for the surface without its In atom and 3 F. The vacancy was also searched without the limit on moves, which gained 0.1 eV at most. Molecules' shapes and spins were searched with the learned potential OrbMol-v2. DFT relaxed the lowest one or few of each, and its own lowest is given. A lower form may exist."}, "known_errors": ["This sort of step hasn't been checked against measurements on surfaces.", "A search with twice the effort and another seed led DFT to a form of one of the changed surfaces over 0.1 eV lower in 11 of 46 repeated cases (by up to 1.33 eV). Those repeats were made without any deeper search. On halides, slabs with 1.5 to 2.1 times the atoms changed 12 cases' energies by 0.076 eV on average (2.1% of their mean size), and by at most 0.22. VASP, on the same structures and where it found the same total moments, changed 26 cases' energies by 0.035 eV on average (1.3% of their mean size), and by at most 0.18. A finer k-mesh changed 24 cases' energies by 0.007 eV on average (0.2% of their mean size), and by at most 0.08.", "With two or more ligands on the atom, one search alone can miss a far lower form. ", "Molecules and crystals passed our check of the changes between like cases, against measured or tabulated enthalpies, which include the vibrations that these energies lack. r²SCAN+rVV10's mean errors, with their shares of the enthalpies' mean size, were 0.17 eV (5%) for 19 sublimations of halides, 0.10 eV (9%) for 13 gaseous dimers and adducts, 0.31 eV (33%) for 9 gas reactions that each exchange two to four F for Cl (half of it from InF₃ alone) and 0.33 eV (35%) for 4 reactions that form gaseous acetylacetonates. In the first two groups its values mostly lie above the enthalpies. On r²SCAN+rVV10's structures the four shares were 4, 8, 50 and 52% in HSE06-D3(BJ); 11, 10, 39 and 46% in rev-vdW-DF2; 43, 42, 41 and 53% in RPBE; 4, 5, 35 and 24% in ωB97M-V.", "Energies are electronic ones, extrapolated to no smearing, with no zero-point, thermal or entropy terms and no spin–orbit coupling. They hold for this slab and coverage, and the slab's size wasn't varied for this case.", "These are differences between minima. No barrier was calculated, nor any decomposition of the ligands, and each gas is the one written molecule, though some would condense or form larger ones."], "values": [{"quantity": "energy for the atom to leave as its plain halide", "definition": "[the starting surface] → [the surface without its In atom and 3 F] + InF₃", "eV": {"r²SCAN+rVV10": 6.65, "HSE06-D3(BJ)": 6.17, "rev-vdW-DF2": 5.54, "RPBE": 3.88, "ωB97M-V": 6.68}, "agreement": "The 4 methods with dispersion agree on the sign, and span 1.14 eV, or 17% of r²SCAN+rVV10's value. RPBE, without dispersion, has the same sign as r²SCAN+rVV10."}, {"quantity": "energy of the whole removal from this site", "definition": "[the starting surface] + 2 THF → [the surface without its In atom and 3 F] + InF₃(THF)₂", "eV": {"r²SCAN+rVV10": 4.19, "HSE06-D3(BJ)": 4.01, "rev-vdW-DF2": 3.47, "RPBE": 2.65, "ωB97M-V": 4.3}, "agreement": "The 4 methods with dispersion agree on the sign, and span 0.83 eV, or 20% of r²SCAN+rVV10's value. RPBE, without dispersion, has the same sign as r²SCAN+rVV10."}], "notes": ["In 144 relaxations, from the site as it was prepared, the potential found no minimum for the In atom with 2 THF on it, or for a state on the way to it. Most often a ligand was no longer bonded to the reacting atom. So the values that need it aren't given.", "In the search for the surface with 1 THF on its In atom, the learned potential met a form 0.21 eV below its own lowest, in which a ligand was no longer bonded to the reacting atom, and which DFT didn't calculate. That form was passed over, so the state may be metastable."], "states": {"about": "All of these are r²SCAN+rVV10's, unless a key names another method. An atom's number is its place in the cell, and a bonded neighbour is any atom within about 1.3 times the sum of the covalent radii. A slab's gap and edges are those of the whole thin slab at its k-points, surface states and underside included, so they aren't the material's own. Those points omit Γ, so they can overstate even the slab's gap, and serve only to compare states. Where a molecule has no bound empty level, its LUMO is a state of its box. The dipole is the whole cell's, and is positive where its positive end is on top. Numbers differ from state to state. Positions are those of the reacting atom, its ligands and their bonded neighbours, or of the atoms around a vacancy, with the vacuum along +z.", "each": [{"state": "the starting surface", "formula": "In₄₈O₆₆F₁₂", "bonded_neighbours_Å": {"In102": "O85 2.11, O86 2.11, O84 2.11, F122 2.22, F123 2.22, F121 2.22"}, "bonds_that_tie_it_to_the_surface_Å": {"In102": [2.11, 2.11, 2.11, 2.22, 2.22, 2.22]}, "bader_charges_e": {"In102": 2.03}, "gap_eV": {"r²SCAN+rVV10": 1.99, "HSE06-D3(BJ)": 2.96}, "band_edges_from_the_vacuum_eV": {"r²SCAN+rVV10": {"highest_filled": -7.25, "lowest_empty": -5.26}, "HSE06-D3(BJ)": {"highest_filled": -7.94, "lowest_empty": -4.98}}, "dipole_e_Å": 0.04, "positions_Å": "O84 15.99 0.97 12.30; O85 14.33 -1.93 12.30; O86 12.65 0.96 12.30; In102 14.32 0.00 13.16; F121 14.38 1.89 14.32; F122 12.66 -0.89 14.32; F123 15.92 -0.99 14.32"}, {"state": "the surface with 1 THF on its In atom", "formula": "In₄₈C₄H₈O₆₇F₁₂", "other_starts_relaxed_by_dft_lie_higher_by_eV": [0.0, 0.01, 0.1], "bonded_neighbours_Å": {"In102": "O85 2.14, O86 2.14, O84 2.14, O127 2.34, F121 2.29, F122 2.31, F123 2.37"}, "bonds_that_tie_it_to_the_surface_Å": {"In102": [2.14, 2.14, 2.14, 2.29, 2.31, 2.37]}, "ligands'_bonds_to_metal_atoms_Å": ["THF: O127–In102 2.34"], "rise_from_its_starting_place_Å": 0.25, "bader_charges_e": {"In102": 2.03, "O127": -1.07, "sum over the ligands": 0.09}, "gap_eV": {"r²SCAN+rVV10": 2.0, "HSE06-D3(BJ)": 2.97}, "dipole_e_Å": 0.74}, {"state": "THF", "formula": "C₄H₈O", "bader_charges_e": {"O1": -1.09}}, {"state": "the surface without its In atom and 3 F", "formula": "In₄₇O₆₆F₉", "other_starts_relaxed_by_dft_lie_higher_by_eV": [0.38, 0.4, 0.47], "bonded_neighbours_Å": {"O86": "In110 2.06, In61 2.08, In100 2.13", "O85": "In109 2.06, In59 2.08, In101 2.13", "O84": "In108 2.06, In60 2.08, In99 2.13", "F120": "In110 2.12, In101 2.21", "F121": "In109 2.12, In99 2.21", "In110": "O86 2.06, O92 2.15, O89 2.15, O117 2.16, F120 2.12", "In109": "O85 2.06, O91 2.15, O88 2.15, O119 2.16, F121 2.12", "In108": "O84 2.06, O90 2.15, O87 2.15, O118 2.16, F122 2.12"}, "gap_eV": {"r²SCAN+rVV10": 1.71, "HSE06-D3(BJ)": 2.71}, "dipole_e_Å": 0.43, "positions_Å": "O84 16.06 0.93 12.23; O85 14.26 -1.97 12.23; O86 12.65 1.04 12.23; In108 16.14 2.71 13.27; In109 15.75 -2.93 13.27; In110 11.07 0.22 13.27; F120 12.13 -1.15 14.48; F121 16.41 -1.32 14.48"}, {"state": "InF₃(THF)₂", "formula": "InC₈H₁₆O₂F₃", "other_starts_relaxed_by_dft_lie_higher_by_eV": [0.06], "bonded_neighbours_Å": {"In1": "F2 1.97, F3 1.97, F4 1.99, O5 2.25, O18 2.25"}, "bader_charges_e": {"In1": 2.09, "F2": -0.74, "F3": -0.75, "F4": -0.77, "O5": -1.1, "O18": -1.1}, "homo_lumo_gap_eV": {"r²SCAN+rVV10": 5.84, "HSE06-D3(BJ)": 6.98}, "positions_Å": "In1 9.91 8.52 7.89; F2 9.45 10.33 7.29; F3 9.75 6.71 7.13; F4 10.73 8.51 9.70; O5 7.84 8.30 8.75; C6 7.57 7.07 9.47; C7 7.98 7.36 10.91; C8 7.85 8.90 11.04; C9 7.43 9.37 9.65; H10 8.13 6.29 8.97; H11 6.50 6.88 9.37; H12 7.35 6.82 11.61; H13 9.02 7.07 11.07; H14 7.11 9.19 11.79; H15 8.81 9.33 11.31; H16 6.34 9.46 9.55; H17 7.90 10.28 9.29; O18 11.91 8.72 6.89; C19 12.84 7.63 7.11; C20 13.61 8.01 8.37; C21 13.49 9.55 8.44; C22 12.66 9.92 7.21; H23 12.25 6.72 7.18; H24 13.49 7.58 6.23; H25 13.14 7.57 9.25; H26 14.64 7.67 8.32; H27 12.98 9.85 9.35; H28 14.46 10.05 8.41; H29 11.93 10.71 7.37; H30 13.28 10.16 6.34"}, {"state": "InF₃", "formula": "InF₃", "bonded_neighbours_Å": {"In1": "F4 1.92, F3 1.92, F2 1.92"}, "bader_charges_e": {"In1": 2.05, "F4": -0.68}}]}, "run_times": ["r²SCAN+rVV10 relaxation in our DFT code, with the learned potential PET-MAD choosing the steps, 13 runs (122 to 139 atoms): 87 to 1,585 s each on 16 vCPUs (AMD EPYC, Intel Xeon).", "r²SCAN+rVV10 single point in our DFT code, with a search for lower electronic states, 13 runs (122 to 139 atoms): 194 to 575 s each on 16 vCPUs (AMD EPYC, AMD EPYC 9755).", "search for low forms with the learned potential PET-MAD and D3(BJ), 6 runs (122 to 139 atoms): 1,081 to 3,901 s each on 16 vCPUs (AMD EPYC, Intel Xeon).", "search for low forms with the learned potential PET-MAD and D3(BJ) (126 atoms): 1,986 s on 32 vCPUs (AMD EPYC).", "rev-vdW-DF2 single point in our DFT code, with a search for lower electronic states, 4 runs (122 to 139 atoms): 163 to 406 s each on 16 vCPUs (AMD EPYC, AMD EPYC 9755).", "RPBE single point in our DFT code, with a search for lower electronic states, 4 runs (122 to 139 atoms): 143 to 329 s each on 16 vCPUs (AMD EPYC, AMD EPYC 9755).", "HSE06-D3(BJ) single point in our DFT code, with a search for lower electronic states, 2 runs (122 to 126 atoms): 30 to 31 s each on one H200.", "ωB97M-V single point in our DFT code, with a search for lower electronic states, 2 runs (122 to 126 atoms): 99 to 112 s each on one H200.", "HSE06-D3(BJ) single point in our DFT code, with a search for lower electronic states, 2 runs (122 to 139 atoms): 34 to 43 s each on one H100.", "ωB97M-V single point in our DFT code, with a search for lower electronic states, 2 runs (122 to 139 atoms): 114 to 118 s each on one H100.", "search for a molecule's low forms with the learned potential OrbMol-v2, 3 runs (4 to 30 atoms): 20 to 165 s each on 8 vCPUs (AMD EPYC).", "r²SCAN+rVV10 relaxation of a molecule in our DFT code, with the learned potential OrbMol-v2 choosing the steps, 4 runs (4 to 30 atoms): 16 to 110 s each on 16 vCPUs (AMD EPYC, Intel Xeon).", "r²SCAN+rVV10 single point of a molecule in our DFT code, with a search for lower electronic states, 2 runs (4 to 13 atoms): 34 to 41 s each on 8 vCPUs (AMD EPYC).", "rev-vdW-DF2 single point of a molecule in our DFT code, with a search for lower electronic states, 2 runs (4 to 13 atoms): 21 to 26 s each on 8 vCPUs (AMD EPYC).", "RPBE single point of a molecule in our DFT code, with a search for lower electronic states, 2 runs (4 to 13 atoms): 11 to 13 s each on 8 vCPUs (AMD EPYC).", "HSE06-D3(BJ) single point of a molecule in our DFT code, with a search for lower electronic states, 2 runs (4 to 13 atoms): 23 to 38 s each on 8 vCPUs (AMD EPYC).", "a run of our DFT code that needed more memory (13 atoms): 41 s on 8 vCPUs (AMD EPYC).", "ωB97M-V single point of a molecule in our DFT code, with a search for lower electronic states (13 atoms): 18 s on one H200.", "r²SCAN+rVV10 single point of a molecule in our DFT code, with a search for lower electronic states, 2 runs (30 atoms): 88 to 94 s each on 16 vCPUs (AMD EPYC 9755, Intel Xeon).", "rev-vdW-DF2 single point of a molecule in our DFT code, with a search for lower electronic states (30 atoms): 47 s on 16 vCPUs (Intel Xeon).", "RPBE single point of a molecule in our DFT code, with a search for lower electronic states (30 atoms): 20 s on 16 vCPUs (AMD EPYC).", "HSE06-D3(BJ) single point of a molecule in our DFT code, with a search for lower electronic states (30 atoms): 86 s on 16 vCPUs (AMD EPYC).", "ωB97M-V single point of a molecule in our DFT code, with a search for lower electronic states (30 atoms): 275 s on 16 vCPUs (Intel Xeon 6975P-C).", "ωB97M-V single point of a molecule in our DFT code, with a search for lower electronic states (4 atoms): 58 s on 8 vCPUs (AMD EPYC)."]}